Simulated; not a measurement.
{"formula": "CeEuN2", "space_group": "R-3m", "property": "plasma frequency and Fermi velocity", "method": {"name": "r²SCAN", "program": "The DFT code and BoltzTraP2 26.3.1", "known_error": "In our tests on 28 metals, its plasma frequencies missed the measured ones by 13% in the median and were mostly too high, most of all in the magnets Fe and FeSn, at 1.7 and 2.6 times the measured."}, "notes": ["BoltzTraP2 interpolated the bands from 826 irreducible k-points. The sums over the Fermi surface are at 300 K, without spin–orbit coupling. The plasma frequency is Drude's, unscreened. All electrons are taken to have one mean free path λ, which isn't calculated. Correlations that make electrons heavier are left out.", "r²SCAN puts europium's filled 4f states too high, so the real crystal may be a semiconductor, with no Fermi surface.", "These are the figures of the magnetic order that is given, and can change much with that order.", "Where Ce's 4f states lie at the Fermi level, their correlation can make the real velocity and plasma frequency far lower.", "The remaining notes are on the crystal's structure and ground state.", "r²SCAN leaves the 4f electron of trivalent Ce at the Fermi level, which can make an insulator a metal. A partly filled 4f shell has several states in r²SCAN, and a calculation can end in one that is up to 0.1 eV per atom above the lowest. r²SCAN can make the volume of a compound of divalent Eu 5% too small.", "r²SCAN can choose the wrong magnetic order in a metal."], "caution": "The crystal's structure or ground state is in some doubt; see the notes after the results.", "values": {"plasma_frequency_eV": 0.86, "rms_fermi_velocity_1e5_m_per_s": 0.84, "resistivity_times_mean_free_path_1e-16_ohm_m2": 73.4, "lowest_plasma_frequency_eV": 0.67, "highest_plasma_frequency_eV": 0.93, "resistivity_times_mean_free_path_along_best_axis_1e-16_ohm_m2": 60.6, "resistivity_times_mean_free_path_along_worst_axis_1e-16_ohm_m2": 127, "spin_polarisation_of_current_percent": 88}, "structure": {"cell": {"a": 3.596, "c": 17.54}, "sites": [["Ce", "3a", 0, 0, 0], ["Eu", "3b", 0, 0, 0.5], ["N", "6c", 0, 0, 0.2586]], "relaxed_in": "r²SCAN", "starting_structure": "a calculated one from the Alexandria database"}, "ground_state": {"method": "r²SCAN", "program": "dft", "energy_above_hull_meV_per_atom": 0, "magnetic_order": "ferromagnetic"}, "notes_on_the_results": {"notes": ["The plasma frequency is 0.93 eV in the ab plane and 0.67 along c, with a root mean square of 0.86.", "The resistivity times λ is 60.6 × 10⁻¹⁶ Ω m² in the ab plane and 127 along c, with a harmonic mean of 73.4.", "The mean plasma frequency is 0.83 eV for the majority spin and 0.21 eV for the minority spin, which add in squares. In these sums the two spins have 0.64 and 0.01 states per eV and atom, with root-mean-square velocities of 0.82 and 1.61 × 10⁵ m/s. With one relaxation time, the current's spin polarisation is 88%, in favour of the majority spin.", "The remaining notes are on the crystal's structure and ground state.", "r²SCAN puts europium's filled 4f states too high, which often closes a gap, and then makes its magnetic order unreliable. In that functional the crystal's electrons nearly fill whole bands, so the real one may well be a semiconductor."]}, "run_times": {"this_property": ["r²SCAN single point with band energies, 5 runs (4 atoms, 4,000 k-points, spin-polarised): from 10 s (bands at 320 k-points) to 20 s (bands at 826 k-points) on 16 vCPUs, summing to 76 s.", "BoltzTraP2, band interpolation and Boltzmann transport, 3 runs (4 atoms, 10 bands): from 7 s (132 irreducible k-points) to 9 s (826 irreducible k-points) on 4 vCPUs (AMD EPYC), summing to 23 s.", "Together these used 22 vCPU-minutes."]}}